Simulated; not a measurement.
{"formula": "ThReBr", "space_group": "P-3m1", "property": "band gap", "method": {"name": "HSE06, without phonons or spin–orbit coupling", "program": "dft", "known_error": "In our tests HSE06 closed several narrow gaps, of up to 0.3 eV, and an optical one of 0.75 eV. A zero can also be false where the real crystal has a lower symmetry."}, "notes": ["The calculation keeps the crystal's symmetry, so it could miss a gap that needs orbitals or charges to order, or atoms to pair."], "structure": {"cell": {"a": 4.184, "c": 11.17}, "sites": [["Th", "2c", 0, 0, 0.1861], ["Re", "2d", "1/3", "2/3", 0.0271], ["Br", "2d", "1/3", "2/3", 0.6353]], "relaxed_in": "r²SCAN+rVV10", "starting_structure": "a calculated one from the Alexandria database"}, "values": {"band_gap_eV": 0.0, "band_gap_with_spin_orbit_eV": null}, "ground_state": {"method": "r²SCAN+rVV10", "program": "dft", "energy_above_hull_meV_per_atom": 0, "band_gap_eV": 0.0, "band_gap_with_spin_orbit_eV": 0.0, "magnetic_order": "none"}, "notes_on_the_results": {"notes": ["HSE06 with spin–orbit coupling wasn't run, since so plain a metal would have no gap with it either.", "The remaining notes are on the crystal's structure and ground state.", "The crystal's relaxation began in space group C2/m with 6 atoms in the primitive cell, and ended within 0.03 Å of the higher symmetry of space group P-3m1."]}, "run_times": {"this_property": ["HSE06 single point with band energies (6 atoms, 98 k-points, bands at 10 k-points): 71 s on 16 vCPUs (Intel Xeon).", "HSE06 single point (6 atoms, 98 k-points): 18 s on 16 vCPUs (Intel Xeon 6975P-C).", "Together these used 24 vCPU-minutes."]}}